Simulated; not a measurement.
{"series": "The ions of MCl5(OH2), in the gas", "what_changes": "the central atom, M", "about": "These values are gathered from the members' own records, and the series may have further members that aren't given here. A pair of members is compared in the methods that have both. The methods disagree on it if two put it in opposite orders, each by more than any stated margin, and it's otherwise too close to tell if one is within that margin. Signs are counted likewise. A percentage is null where the mean size is within the margin. Agreement between methods doesn't show that they're right.", "quantities": [{"quantity": "the vertical ionisation energy, in eV", "methods_and_checks": ["Single points in PySCF, in a triple-zeta basis with diffuse functions (quadruple zeta for CCSD(T)), on ωB97X-D3(BJ) structures, with a shared spin–orbit shift and, unless the value is vertical, zero-point energy. A member may never have been made. The check that follows covers only the members that are marked as within it. On 24 measured vertical ionisation energies of transition metals' compounds (d⁰ and d¹⁰ halides and oxides, metallocenes and two carbonyls), ωB97M-V is off by a mean of 0.22 eV (2.3%), which passes the limit of 5% that was set beforehand, as do its trends."], "members": [{"member": "NbCl5(OH2)", "ωB97M-V": 10.76, "PBE0-D3(BJ)": 10.28, "r²SCAN-D4": 10.0, "B2GP-PLYP-D3(BJ)": 10.62, "CCSD(T)": 10.63}, {"member": "TaCl5(OH2)", "ωB97M-V": 10.8, "PBE0-D3(BJ)": 10.3, "r²SCAN-D4": 10.01, "B2GP-PLYP-D3(BJ)": 10.69, "CCSD(T)": 10.71}, {"member": "WCl5(OH2)", "note": "ωB97M-V lies 0.33 eV outside the other functionals' range for this value, so the main value is unsure. In smaller compounds of transition metals where it did so, CCSD(T) usually lay towards the others.", "ωB97M-V": 8.69, "PBE0-D3(BJ)": 8.37, "r²SCAN-D4": 8.08, "B2GP-PLYP-D3(BJ)": 8.15}], "agreement": {"margin": 0.05, "all methods": {"on_each_member's_sign": {"agree": 3, "disagree": 0}, "on_each_pair's_order": {"agree": 2, "disagree": 0, "too_close_to_tell": 1}}, "PBE0-D3(BJ) against ωB97M-V": {"on_each_member's_sign": {"agree": 3, "disagree": 0}, "on_each_pair's_order": {"agree": 2, "disagree": 0, "too_close_to_tell": 1}, "mean_difference": -0.433, "mean_absolute_difference_as_percent_of_the_mean_size": 4.3, "mean_absolute_difference_in_changes_between_members_as_percent_of_their_mean_size": 8.5}, "r²SCAN-D4 against ωB97M-V": {"on_each_member's_sign": {"agree": 3, "disagree": 0}, "on_each_pair's_order": {"agree": 2, "disagree": 0, "too_close_to_tell": 1}, "mean_difference": -0.72, "mean_absolute_difference_as_percent_of_the_mean_size": 7.1, "mean_absolute_difference_in_changes_between_members_as_percent_of_their_mean_size": 8.5}, "B2GP-PLYP-D3(BJ) against ωB97M-V": {"on_each_member's_sign": {"agree": 3, "disagree": 0}, "on_each_pair's_order": {"agree": 2, "disagree": 0, "too_close_to_tell": 1}, "mean_difference": -0.263, "mean_absolute_difference_as_percent_of_the_mean_size": 2.6, "mean_absolute_difference_in_changes_between_members_as_percent_of_their_mean_size": 20.4}, "CCSD(T) against ωB97M-V": {"on_each_member's_sign": {"agree": 2, "disagree": 0}, "on_each_pair's_order": {"agree": 0, "disagree": 0, "too_close_to_tell": 1}, "mean_difference": -0.11, "mean_absolute_difference_as_percent_of_the_mean_size": 1.0, "mean_absolute_difference_in_changes_between_members_as_percent_of_their_mean_size": null}}}, {"quantity": "the adiabatic ionisation energy, in eV", "methods_and_checks": ["Single points in PySCF, in a triple-zeta basis with diffuse functions (quadruple zeta for CCSD(T)), on ωB97X-D3(BJ) structures, with a shared spin–orbit shift and, unless the value is vertical, zero-point energy. A member may never have been made. Each ion has the lowest form that any start reached. Other isomers weren't searched for, and may lie lower. The check that follows covers only the members that are marked as within it. On 23 measured adiabatic ionisation energies of transition metals' compounds (small oxides, carbonyls, Cp compounds and three monofluorides), ωB97M-V is off by a mean of 0.22 eV (2.9%), which passes the limit of 5% that was set beforehand, as do its trends."], "members": [{"member": "NbCl5(OH2)", "ωB97M-V": 9.75, "PBE0-D3(BJ)": 9.59, "r²SCAN-D4": 9.58, "B2GP-PLYP-D3(BJ)": 9.7, "CCSD(T)": 9.79}, {"member": "TaCl5(OH2)", "ωB97M-V": 9.83, "PBE0-D3(BJ)": 9.66, "r²SCAN-D4": 9.62, "B2GP-PLYP-D3(BJ)": 9.78, "CCSD(T)": 9.89}, {"member": "WCl5(OH2)", "note": "WCl5(OH2)⁺ keeps 1 imaginary mode, of up to 183i cm⁻¹, which pushing the atoms that way didn't remove.", "ωB97M-V": 8.42, "PBE0-D3(BJ)": 8.13, "r²SCAN-D4": 7.91, "B2GP-PLYP-D3(BJ)": 7.97}], "agreement": {"margin": 0.05, "all methods": {"on_each_member's_sign": {"agree": 3, "disagree": 0}, "on_each_pair's_order": {"agree": 2, "disagree": 0, "too_close_to_tell": 1}}, "PBE0-D3(BJ) against ωB97M-V": {"on_each_member's_sign": {"agree": 3, "disagree": 0}, "on_each_pair's_order": {"agree": 3, "disagree": 0}, "mean_difference": -0.207, "mean_absolute_difference_as_percent_of_the_mean_size": 2.2, "mean_absolute_difference_in_changes_between_members_as_percent_of_their_mean_size": 9.2}, "r²SCAN-D4 against ωB97M-V": {"on_each_member's_sign": {"agree": 3, "disagree": 0}, "on_each_pair's_order": {"agree": 2, "disagree": 0, "too_close_to_tell": 1}, "mean_difference": -0.297, "mean_absolute_difference_as_percent_of_the_mean_size": 3.2, "mean_absolute_difference_in_changes_between_members_as_percent_of_their_mean_size": 24.1}, "B2GP-PLYP-D3(BJ) against ωB97M-V": {"on_each_member's_sign": {"agree": 3, "disagree": 0}, "on_each_pair's_order": {"agree": 3, "disagree": 0}, "mean_difference": -0.183, "mean_absolute_difference_as_percent_of_the_mean_size": 2.0, "mean_absolute_difference_in_changes_between_members_as_percent_of_their_mean_size": 28.4}, "CCSD(T) against ωB97M-V": {"on_each_member's_sign": {"agree": 2, "disagree": 0}, "on_each_pair's_order": {"agree": 1, "disagree": 0}, "mean_difference": 0.05, "mean_absolute_difference_as_percent_of_the_mean_size": 0.5, "mean_absolute_difference_in_changes_between_members_as_percent_of_their_mean_size": 25.0}}}, {"quantity": "the adiabatic electron affinity, in eV"}, {"quantity": "the peak of the total cross section for ionisation by electrons, in Å²", "methods_and_checks": ["The binary-encounter-Bethe (BEB) model, on PySCF's Hartree–Fock orbitals with its threshold moved to DFT's ionisation energy, or on G₀W₀'s levels from ωB97X-D3(BJ). Both have core potentials beyond Ne. On 1 measured peak cross section of a transition metal's compound, BEB on Hartree–Fock's levels is off by 0.30 Å² (2.0%), but that is too few to judge."], "members": [{"member": "NbCl5(OH2)", "BEB on Hartree–Fock's levels": 20.6, "BEB on G₀W₀'s levels": 24.3}, {"member": "TaCl5(OH2)", "BEB on Hartree–Fock's levels": 20.6, "BEB on G₀W₀'s levels": 24.1}, {"member": "WCl5(OH2)", "BEB on Hartree–Fock's levels": 21.1, "BEB on G₀W₀'s levels": 25.0}], "agreement": {"BEB on G₀W₀'s levels against BEB on Hartree–Fock's levels": {"on_each_member's_sign": {"agree": 3, "disagree": 0}, "on_each_pair's_order": {"agree": 2, "disagree": 0, "too_close_to_tell": 1}, "mean_difference": 3.7, "mean_absolute_difference_as_percent_of_the_mean_size": 17.8, "mean_absolute_difference_in_changes_between_members_as_percent_of_their_mean_size": 80.0}}}, {"quantity": "the mean static electronic polarisability, in Å³", "methods_and_checks": ["ωB97M-V without its VV10 term, in PySCF, with all electrons in x2c-TZVPPall and diffuse functions. The polarisability is the electronic part alone, from the dipole in small static fields. The check that follows covers only the members that are marked as within it. On 16 measured polarisabilities (of hydrides, halides, three metallocenes and OsO4), ωB97M-V is off by a mean of 0.31 Å³ (3.6%), which passes the limit of 6% that was set beforehand, as do its trends."], "members": [{"member": "NbCl5(OH2)", "ωB97M-V": 19.3}, {"member": "TaCl5(OH2)", "ωB97M-V": 18.7}, {"member": "WCl5(OH2)", "ωB97M-V": 19.3}]}]}